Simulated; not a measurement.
{"formula": "Zn4MnS5", "space_group": "Cm", "property": "relaxed structure and formation energy", "method": {"name": "r²SCAN", "program": "dft", "known_error": "On compounds other than oxides and halides in our tests, it missed measured formation enthalpies by 0.06 eV per atom and volumes by 1.6% on average. Its competing phases and elements may have used any of our builds. Put on one zero, their energies agreed within 0.13 meV per atom in nine of ten, but about one magnetic run in fifty ended in another state."}, "notes": ["A learned potential took the relaxation's first steps, and DFT finished it. No distortion of lower symmetry was looked for, except any that an order of spins or orbitals brings, so the crystal may be unstable against one.", "The hull is built from a list of measured and predicted phases of these elements, in the same method. Most of those were relaxed by a learned potential and then loosely by DFT, which in a few left the potential's cell as it was.", "In our tests the cohesive energies of 22 transition metals missed by 0.4 eV per atom on average, and a compound carries its elements' errors in proportion.", "A label such as Zn1 counts that element's sites, in the structure's order.", "The formation energy is relative to hcp Zn, antiferromagnetic δ-Mn (lower in r²SCAN than its usual form) and orthorhombic S₈.", "The relaxed crystal is itself among the listed phases, one from the Materials Project.", "Its gap is called direct or indirect in the zone of the magnetic cell, which is twice as large as the crystal's primitive cell and folds its bands.", "r²SCAN can choose the wrong magnetic order, or give one to a crystal that really has none."], "caution": "Some of these results are doubtful; see the notes after them.", "structure": {"cell": {"a": 33.246, "b": 3.819, "c": 6.291, "beta": 89.92}, "sites": [["Zn", "2a", 0, 0, 0], ["Zn", "2a", 0.0651, 0, 0.5], ["Zn", "2a", 0.1962, 0, -0.0018], ["Zn", "2a", 0.2638, 0, 0.4979], ["Zn", "2a", 0.466, 0, 0.4991], ["Zn", "2a", 0.5981, 0, -0.0008], ["Zn", "2a", 0.6644, 0, 0.4994], ["Zn", "2a", 0.865, 0, 0.4975], ["Mn", "2a", 0.3995, 0, 0.9984], ["Mn", "2a", 0.7969, 0, 0.9974], ["S", "2a", 0.0658, 0, 0.1271], ["S", "2a", 0.1975, 0, 0.6257], ["S", "2a", 0.2619, 0, 0.127], ["S", "2a", 0.3989, 0, 0.6158], ["S", "2a", 0.4676, 0, 0.1274], ["S", "2a", 0.5981, 0, 0.6263], ["S", "2a", 0.6639, 0, 0.1264], ["S", "2a", 0.798, 0, 0.615], ["S", "2a", 0.8646, 0, 0.1271], ["S", "2a", 0.9988, 0, 0.6271]], "relaxed_in": "r²SCAN", "before_relaxation": {"source": "a calculated one from the Materials Project", "space_group": "Cm", "cell": {"a": 33.564, "b": 3.876, "c": 6.349, "beta": 90.04}, "sites": [["Zn", "2a", 0, 0, 0], ["Zn", "2a", 0.0664, 0, 0.4998], ["Zn", "2a", 0.1993, 0, 0.0002], ["Zn", "2a", 0.266, 0, 0.4998], ["Zn", "2a", 0.4666, 0, 0.4999], ["Zn", "2a", 0.5997, 0, 0.0003], ["Zn", "2a", 0.6663, 0, 0.4998], ["Zn", "2a", 0.8663, 0, 0.5002], ["Mn", "2a", 0.4003, 0, 0.9982], ["Mn", "2a", 0.7993, 0, 0.9985], ["S", "2a", 0.0665, 0, 0.1252], ["S", "2a", 0.1997, 0, 0.6258], ["S", "2a", 0.2649, 0, 0.1291], ["S", "2a", 0.3997, 0, 0.6204], ["S", "2a", 0.4676, 0, 0.1269], ["S", "2a", 0.5997, 0, 0.6252], ["S", "2a", 0.6662, 0, 0.1252], ["S", "2a", 0.7997, 0, 0.6204], ["S", "2a", 0.8663, 0, 0.1318], ["S", "2a", 0.9996, 0, 0.6257]]}}, "values": {"formation_energy_eV_per_atom": -1.0, "energy_above_hull_meV_per_atom": 10, "cohesive_energy_eV_per_atom": 3.39, "band_gap_eV": 2.51, "gap_is_direct": true, "least_direct_gap_eV": 2.51, "density_g_per_cm3": 3.96, "volume_Å3_per_atom": 19.97, "magnetic_order": "antiferromagnetic", "kind_of_order_is_decided_in_this_method": true, "net_moment_μB_per_formula_unit": 0.0, "dimensions_of_bonding": 3, "is_polar": true, "nearest_neighbours_Å": {"Zn–S": 2.33, "Mn–S": 2.38}, "neighbours": {"Zn1, Zn2, Zn3, Zn4, Zn5, Zn6, Zn7 and Zn8": "4 S at 2.33 to 2.35 Å [ZnS₄ tetrahedron]", "Mn1 and Mn2": "4 S at 2.38 to 2.41 Å [MnS₄ tetrahedron]", "S1, S2, S6, S7 and S10": "4 Zn at 2.33 to 2.35 Å", "S3": "2 Zn at 2.33 Å and 2 Mn at 2.38 Å", "S4, S5 and S8": "3 Zn at 2.33 to 2.35 Å and 1 Mn at 2.41 Å", "S9": "1 Zn at 2.33 Å and 3 Mn (2 at 2.38 and 1 at 2.40 Å)"}, "shortest_distances_of_other_pairs_Å": {"Zn–Zn": 3.78, "Mn–Mn": 3.82, "Zn–Mn": 3.84}, "lowest_mixture_of_other_formulas": [{"formula": "ZnS", "space_group": "F-43m", "share_of_atoms": 0.8, "formation_energy_eV_per_atom": -0.982, "structure_is_from": "the Materials Project"}, {"formula": "MnS", "space_group": "F-43m", "share_of_atoms": 0.2, "formation_energy_eV_per_atom": -1.12, "structure_is_from": "the Materials Project"}], "energy_above_that_mixture_meV_per_atom": 10}, "notes_on_the_results": {"notes": ["Through its 4 S, each Zn shares corners with 6 to 12 Zn (Zn–S–Zn 108 to 112°) and 0 to 6 Mn. Through its 4 S, each Mn shares corners with 8 Zn and 4 Mn (Mn–S–Mn 107 to 110°).", "The MnS in the mixture lies 45 meV per atom below its usual form, which is in space group Fm-3m (COD 9008675).", "Another structure of this formula, one from the Materials Project in space group P3m1, lies 1 meV per atom below the crystal, which counts as a tie, and has nearly the same volume.", "In its magnetic order, a distortion shifts atoms by up to 0.02 Å, which is averaged out in the structure that is given.", "Without a U, the gap in r²SCAN of a compound with moments on an open d shell can be several times too narrow."]}, "run_times": {"relaxation_and_ground_state": ["The learned potential PET-OMat, first guess at the structure, which DFT may not use (20 atoms): 7 s on 4 vCPUs (Intel Xeon).", "r²SCAN single point, 21 runs (spin-polarised): from 10 s (40 atoms, 20 k-points, light settings) to 59 s (40 atoms, 50 k-points) on 16 vCPUs, summing to 8.1 min.", "r²SCAN relaxation, 2 runs (spin-polarised, 5 steps): 26 s (20 atoms, 36 k-points) and 52 s (40 atoms, 12 k-points) on 16 vCPUs (Intel Xeon).", "r²SCAN single point with band energies, 2 runs (40 atoms, 50 k-points, spin-polarised): 76 s (bands at 7 k-points) and 3.3 min (bands at 54 k-points) on 16 vCPUs (Intel Xeon).", "Together these used 3.7 vCPU-hours."]}}